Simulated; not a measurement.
{"formula": "Ba3CaLa2Cu6O13", "space_group": "Cm", "property": "electric field gradients and quadrupole couplings", "method": {"name": "r²SCAN+U (U = 3 eV on Cu)", "program": "dft", "known_error": "In our tests on 74 crystals, none a known magnet or with a U, 83 quadrupole couplings lay typically 10% from the measured ones, but small ones can be far off, and in four salts with nearly degenerate d orbitals Fe's Mössbauer splittings were mostly 1.6 to 3 times too large."}, "notes": ["The gradients are for atoms at rest. Vzz is the tensor's principal value of largest size. A coupling is the size of eQVzz/h, for the isotope's tabulated quadrupole moment Q (Stone, IAEA, INDC(NDS)-0833, 2021). A site's number counts its element's sites in the structure's order.", "The gradients are those of the magnetic state, whose order, uneven filling of the orbitals or slight distortion can give a site a gradient or an asymmetry that the structure's symmetry forbids. Where it makes a site's atoms differ, the largest is given. An NQR line leaves out the hyperfine field of that order, which would split it.", "The remaining notes are on the crystal's structure and ground state.", "In our tests on ten oxides and oxychlorides of divalent Cu, the gap in r²SCAN with a U missed measured ones by 0.4 eV on average, and was from 1.0 too narrow to 0.4 too wide.", "r²SCAN+U can choose the wrong magnetic order, or give one to a crystal that really has none."], "caution": "The crystal's structure or ground state is in some doubt; see the notes after the results.", "values": {"sites": {"Ba1": {"Vzz_1e21_V_per_m2": 13.7, "asymmetry": 0.06, "isotope": "137Ba", "quadrupole_coupling_size_MHz": 78.2, "highest_NQR_line_MHz": 39.1}, "Ba2": {"Vzz_1e21_V_per_m2": 16.3, "asymmetry": 0.3, "isotope": "137Ba", "quadrupole_coupling_size_MHz": 93.2, "highest_NQR_line_MHz": 47.3}, "Ba3": {"Vzz_1e21_V_per_m2": 6.96, "asymmetry": 0.34, "isotope": "137Ba", "quadrupole_coupling_size_MHz": 39.7, "highest_NQR_line_MHz": 20.2}, "Ca": {"Vzz_1e21_V_per_m2": -1.21, "asymmetry": 0.03, "isotope": "43Ca", "quadrupole_coupling_size_MHz": 1.19, "highest_NQR_line_MHz": 0.255}, "La1": {"Vzz_1e21_V_per_m2": -11.4, "asymmetry": 0.04, "isotope": "139La", "quadrupole_coupling_size_MHz": 56.6, "highest_NQR_line_MHz": 12.1}, "La2": {"Vzz_1e21_V_per_m2": -11.6, "asymmetry": 0.08, "isotope": "139La", "quadrupole_coupling_size_MHz": 57.9, "highest_NQR_line_MHz": 12.4}, "Cu1": {"Vzz_1e21_V_per_m2": -13.4, "asymmetry": 0.04, "Vzz_axis": "at 81° to its shortest bond (to O)", "isotope": "63Cu", "quadrupole_coupling_size_MHz": 71.2, "highest_NQR_line_MHz": 35.6}, "Cu2": {"Vzz_1e21_V_per_m2": -10.6, "asymmetry": 0.05, "Vzz_axis": "at 83° to its shortest bond (to O)", "isotope": "63Cu", "quadrupole_coupling_size_MHz": 56.5, "highest_NQR_line_MHz": 28.3}, "Cu3": {"Vzz_1e21_V_per_m2": 6.93, "asymmetry": 0.46, "Vzz_axis": "towards a neighbouring O", "isotope": "63Cu", "quadrupole_coupling_size_MHz": 36.8, "highest_NQR_line_MHz": 19.1}, "O1": {"Vzz_1e21_V_per_m2": 10.1, "asymmetry": 0.33, "isotope": "17O", "quadrupole_coupling_size_MHz": 6.23, "highest_NQR_line_MHz": 1.83}, "O2": {"Vzz_1e21_V_per_m2": 10.5, "asymmetry": 0.35, "isotope": "17O", "quadrupole_coupling_size_MHz": 6.52, "highest_NQR_line_MHz": 1.91}, "O3": {"Vzz_1e21_V_per_m2": 9.92, "asymmetry": 0.27, "isotope": "17O", "quadrupole_coupling_size_MHz": 6.14, "highest_NQR_line_MHz": 1.82}, "O4": {"Vzz_1e21_V_per_m2": 10.5, "asymmetry": 0.32, "isotope": "17O", "quadrupole_coupling_size_MHz": 6.48, "highest_NQR_line_MHz": 1.9}, "O5": {"Vzz_1e21_V_per_m2": 13.0, "asymmetry": 0.58, "isotope": "17O", "quadrupole_coupling_size_MHz": 8.07, "highest_NQR_line_MHz": 2.29}, "O6": {"Vzz_1e21_V_per_m2": 6.44, "asymmetry": 0.24, "isotope": "17O", "quadrupole_coupling_size_MHz": 3.98, "highest_NQR_line_MHz": 1.18}, "O7": {"Vzz_1e21_V_per_m2": 9.93, "asymmetry": 0.3, "isotope": "17O", "quadrupole_coupling_size_MHz": 6.15, "highest_NQR_line_MHz": 1.81}, "O8": {"Vzz_1e21_V_per_m2": 10.4, "asymmetry": 0.34, "isotope": "17O", "quadrupole_coupling_size_MHz": 6.46, "highest_NQR_line_MHz": 1.9}, "O9": {"Vzz_1e21_V_per_m2": 6.17, "asymmetry": 0.52, "isotope": "17O", "quadrupole_coupling_size_MHz": 3.82, "highest_NQR_line_MHz": 1.09}}}, "structure": {"cell": {"a": 7.774, "b": 7.891, "c": 12.284, "beta": 107.67}, "sites": [["Ba", "2a", 0, 0, 0], ["Ba", "2a", 0.1951, 0, 0.3779], ["Ba", "2a", 0.5107, 0, 0.0115], ["Ca", "2a", 0.6905, 0, 0.3934], ["La", "2a", 0.3513, 0, 0.6899], ["La", "2a", 0.8506, 0, 0.6877], ["Cu", "4b", 0.025, 0.2505, 0.5326], ["Cu", "4b", 0.175, 0.2496, 0.8432], ["Cu", "4b", 0.3511, 0.2748, 0.2004], ["O", "2a", 0.0284, 0, 0.5476], ["O", "2a", 0.1657, 0, 0.8245], ["O", "2a", 0.5396, 0, 0.5585], ["O", "2a", 0.6666, 0, 0.8269], ["O", "2a", 0.7919, 0, 0.2288], ["O", "4b", 0.27, 0.241, 0.0456], ["O", "4b", 0.2865, 0.2505, 0.5546], ["O", "4b", 0.4159, 0.2506, 0.8244], ["O", "4b", 0.4692, 0.2074, 0.3452]], "relaxed_in": "r²SCAN+U (U = 3 eV on Cu)", "starting_structure": "a calculated one from the Alexandria database"}, "ground_state": {"method": "r²SCAN+U", "program": "dft", "energy_above_hull_meV_per_atom": 30, "magnetic_order": "antiferromagnetic"}, "notes_on_the_results": {"notes": ["By Löwdin's projections, Cu1's d orbitals hold 9.32 electrons, and dxy + dx²−y² − (dxz + dyz)/2 − dz² is −0.55, with z along the axis of Vzz; Cu2's d orbitals hold 9.33 electrons, and dxy + dx²−y² − (dxz + dyz)/2 − dz² is −0.55, with z along the axis of Vzz; Cu3's d orbitals hold 9.34 electrons, and dxy + dx²−y² − (dxz + dyz)/2 − dz² is +0.16, with z along the axis of Vzz. These counts move charge from anions to cations, so they compare only between sites with like neighbours, and to about 0.03 electron. A positive imbalance makes Vzz more positive, but uneven p orbitals, which aren't counted, often outweigh it.", "The remaining notes are on the crystal's structure and ground state.", "Another structure of this formula, one from the Materials Project in space group Cm too but with its atoms arranged differently, lies 10 meV per atom below the crystal.", "The electrons with a U may settle in several states, and this is the lowest that a search found in this cell."]}, "run_times": {"this_property": ["r²SCAN+U single point with electric field gradients (25 atoms, 120 k-points, spin-polarised): 2.8 min on 16 vCPUs (Intel Xeon).", "r²SCAN+U single point (25 atoms, 120 k-points, spin-polarised): 4.2 min on 16 vCPUs (Intel Xeon).", "Together these used 1.9 vCPU-hours."]}}